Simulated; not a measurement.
{"formula": "ScTe2", "space_group": "C2/m", "property": "band gap", "method": {"name": "HSE06, without phonons or spin–orbit coupling, but for the values that name the coupling", "program": "dft", "known_error": "In our tests HSE06 closed several narrow gaps, of up to 0.3 eV, and an optical one of 0.75 eV. A zero can also be false where the real crystal has a lower symmetry."}, "notes": ["The calculation keeps the crystal's symmetry, so it could miss a gap that needs orbitals or charges to order, or atoms to pair."], "values": {"band_gap_eV": 0.0, "band_gap_with_spin_orbit_eV": 0.0}, "structure": {"cell": {"a": 10.729, "b": 3.954, "c": 8.73, "beta": 120.95}, "sites": [["Sc", "4i", 0.1619, 0, 0.1921], ["Te", "4i", 0.1426, 0, 0.5339], ["Te", "4i", 0.4116, 0, 0.1095]], "relaxed_in": "r²SCAN+rVV10", "starting_structure": "a calculated one from the Alexandria database"}, "ground_state": {"method": "r²SCAN+rVV10", "program": "dft", "energy_above_hull_meV_per_atom": 80, "band_gap_eV": 0.0, "band_gap_with_spin_orbit_eV": 0.0, "magnetic_order": "none"}, "notes_on_the_results": {"notes": ["The valence and conduction bands overlap, by at least 0.18 eV.", "When HSE06 is made self-consistent with spin–orbit coupling, any gap is still under 0.05 eV.", "The remaining notes are on the crystal's structure and ground state.", "Another structure of this formula, one from Alexandria in space group Immm, lies 24 meV per atom below the crystal."]}, "run_times": {"this_property": ["HSE06 single point with band energies (6 atoms, 108 k-points, bands at 10 k-points): 2.6 min on 16 vCPUs (AMD EPYC).", "HSE06+SOC single point with band energies (6 atoms, 108 k-points, bands at 3 k-points): 42 min on 16 vCPUs (AMD EPYC).", "Together these used 12 vCPU-hours."]}}